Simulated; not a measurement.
{"formula": "KBeTiTe3", "space_group": "P2_1/m", "property": "orbital make-up of the electronic states", "method": {"name": "r²SCAN+rVV10, with Löwdin's projections of the states", "program": "our DFT code", "known_error": "In our tests on 61 crystals, our DFT code and VASP agreed within 0.05 eV on a centre and 1 point on a share nine times in ten, but another choice of orbitals often changes a share by 10 to 60% of itself, and typically moves a centre by 0.1 eV, or by 0.3 for an early metal's d and 0.7 for a metal's p."}, "notes": ["Our DFT code projects the states on free atoms' orbitals, made orthogonal by Löwdin's method, and our own script averages over energy, so counts and shares are approximate.", "A shell's centre is the mean energy of the middle 80% of its filled states, over all its element's atoms, and its marks are the means around their 10% and 90% points. Its count includes its share of the bonds, so a formally empty shell has one too.", "Energies are from the Fermi level, and states are counted down to −17 eV. A shell may have gaps between its marks, so its centre is a mean and needn't be a level. Weight in a distant band can pull a mark far out, and the centre too.", "Densities of states are of both spins, and are converged to about 5%, except beside narrow peaks and in dips. Those at the Fermi level are averaged over about 0.1 eV, so beside a steep edge they take in its tail.", "The empty d shell of K isn't projected on, though those of Ca, Sr and Ba are. So the other atoms' figures take in part of that weight, and can read up to about a fifth higher than they would beside one of those three.", "The rest of the states lies in shells that aren't named, such as most elements' outer s, or in no orbital, as between the atoms. Most metals' empty p shells aren't projected on, so their neighbours' counts and shares take in part of that weight.", "These states are calculated without spin–orbit coupling, which would split Te 5p.", "The remaining notes are on the crystal's structure and ground state.", "r²SCAN+rVV10 can give a metal moments that are too large, or that the real one lacks, and can choose the wrong order."], "caution": "The crystal's structure or ground state is in some doubt; see the notes after the results.", "values": {"filled_shells": {"K 3p": {"electrons_per_atom": 6.0, "centre_eV": -14.86, "lower_mark_eV": -14.9, "upper_mark_eV": -14.8}, "Ti 3d": {"electrons_per_atom": 2.8, "centre_eV": -1.91, "lower_mark_eV": -5.0, "upper_mark_eV": -0.3}, "Te 5s": {"electrons_per_atom": 1.7, "centre_eV": -11.36, "lower_mark_eV": -12.2, "upper_mark_eV": -8.6}, "Te 5p": {"electrons_per_atom": 4.6, "centre_eV": -2.9, "lower_mark_eV": -4.8, "upper_mark_eV": -1.4}}, "states_at_the_fermi_level_per_eV_per_atom": 0.12, "mean_states_per_eV_per_atom_in_ranges_from_the_fermi_level": {"−1.5 to 0 eV": 0.29, "−0.3 to 0 eV": 0.23, "0 to 0.3 eV": 0.068, "0 to 1.5 eV": 0.39}, "shares_at_the_fermi_level_percent": {"Ti 3d": 79, "Te 5p": 16, "the rest": 5}, "states_at_the_fermi_level_per_eV_per_atom_of_its_element": {"Ti 3d": 0.56, "Te 5s": 0.001, "Te 5p": 0.037}}, "structure": {"cell": {"a": 9.495, "b": 4.005, "c": 9.757, "beta": 111.46}, "sites": [["K", "2e", 0.1879, 0.25, 0.2341], ["Be", "2e", 0.0771, 0.25, 0.5946], ["Ti", "2e", 0.6408, 0.25, 0.1236], ["Te", "2e", 0.138, 0.25, 0.8586], ["Te", "2e", 0.5369, 0.25, 0.8222], ["Te", "2e", 0.7961, 0.25, 0.4602]], "relaxed_in": "r²SCAN+rVV10", "starting_structure": "a calculated one from the Alexandria database"}, "ground_state": {"method": "r²SCAN+rVV10", "program": "our DFT code", "energy_above_hull_meV_per_atom": 20, "magnetic_order": "ferromagnetic", "kind_of_order_is_decided_in_this_method": false}, "notes_on_the_results": {"notes": ["Within 1.5 eV of the Fermi level the density of states, per eV and atom and averaged over about 0.1 eV, is highest (0.94) at +1.00 eV. It stays above half of that from +0.78 to +1.28 eV. Within 1.5 eV of the Fermi level it is lowest (0.052) at +0.25 eV.", "The remaining notes are on the crystal's structure and ground state.", "The magnetic order is undecided, since the lowest states are too close to rank with confidence.", "The ground state's bands, in r²SCAN+rVV10, touch or overlap only slightly, and that functional can close a real gap."]}, "run_times": {"this_property": ["Our DFT code, r²SCAN+rVV10 single point with density of states (12 atoms, 144 k-points, 1,024-point k-mesh for the density of states, spin-polarised): 4.6 min on 16 vCPUs (Intel Xeon)."]}}